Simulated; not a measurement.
{"material": "amorphous Al₂O₃", "defect": "B in place of Al", "method": "These results are calculated by density functional theory, in the hybrid HSE06 unless a key names another functional. The film is modelled by 6 periodic cells, with no surface, which were chosen from 8 for a low energy and a wide gap. First the learned potential PET-MAD-S 1.6 quenched them from the melt at about 60 K/ps, with springs to keep hot anions from pairing. r²SCAN then aged each by keeping whichever of over 100 local disturbances lowered it, and r²SCAN+rVV10 relaxed it to zero stress. Plain r²SCAN then relaxed its atoms once more. Each site is a random Al atom of a cell. The film only relaxes about the defect, and isn't melted or annealed with it, so an impurity that was there during growth may be bonded otherwise. Our plane-wave PAW DFT code relaxed each charge at fixed volume and spin, first in r²SCAN (500 eV) from distorted starts and from the neighbouring charges' structures, and then in HSE06 (450 eV) from the best of those, at the k-point (¼, ¼, ¼), with Γ too for the band edges. Spin–orbit coupling and zero-point motion are left out. Charged cells have Kumagai and Oba's correction, and vertical levels that of Gake et al., both in our own code, with the film's dielectric constants from perturbation theory in r²SCAN, at Γ in one to three of its cells.", "known_error": "In our tests, mostly on vacancies, H and main-group guests in oxides and nitrides, a site's thermodynamic level in HSE06 moved by 0.05 eV in VASP at the same structures (root mean square), by 0.2 in a cell four times as large, and by 0.2 with 60% more starts, which moved a mean of six sites by 0.1. Most hardly moved, and a few by 1 eV or more. Those starts moved HSE06's vertical levels by 0.4 eV, and formation energies in both HSE06 and r²SCAN by 0.2, apart from two sites in Si₃N₄. Where we compared them, HSE06's gaps of such cells lay from about 1.5 eV under measured ones (SiO₂ and AlN) to about 1 over (Nb₂O₅), so whether a level near an edge is in a real film's gap isn't settled.", "check_against_measurements": "In HSE06, eleven vertical levels in amorphous oxides were 0.9 eV from measured absorption, photoemission and detrapping energies (root mean square), which misses our bar of 0.6, though an absorption also has the attraction that these leave out. The error in a change was 1.2 eV, against 2.1 for predicting none. HSE06's thermodynamic levels in two silicate glasses failed against redox potentials in melts: under 80% of pairs were in order, and changes were worse than predicting none. A melt compensates each charge and these cells don't, and the errors follow the defect's charge, by about 1 eV for each unit.", "definitions": "A level is the Fermi level at which two relaxed charges are equal in energy, whatever barrier lies between them. A vertical level keeps the atoms of its first charge, and has no attraction between electron and hole. Each method's edges are its own highest filled and lowest empty levels of the same cell with nothing added. They can be tail states, and they and the film's own traps can lie on the miscoordinated atoms that a fast quench leaves. U is the level at which a charge gains an electron less that at which it loses one. It is given only at sites where every carrier is on or beside the defect, and the spin on the B changes in both steps with no bond between anions made or broken, so its mean needn't be the difference of the mean levels. A carrier counts as spread if under about half of it lies in a sphere of 15 atoms' volume. So small a cell can't hold a shallow, hydrogen-like state. A state with no unpaired electron is spin-restricted. Each method has its own state of each charge, which is the lowest that it found, except that one with a spread carrier has to be 0.7 eV lower to count, and one with a carrier trapped elsewhere 0.5 eV. Charges that weren't tried can be lower, as the film itself can trap further carriers. A bond is any contact within 0.45 Å of the covalent radii's sum that no third atom bridges at over 80°. Formation energies have the Fermi level at the method's own valence edge, and exchange atoms with α-rhombohedral B and fcc Al. They leave out what the glass itself gained, where undoing the defect shows a gain. If the B held all the change, its formal valence would be the charge plus 3.", "charges_tried": ["+1", "0", "−1"], "sites": 6, "levels": [{"charges": "+1/0", "above_valence_edge_in_hse06_ev": {"mean": 0.61, "standard_deviation": 0.34, "sites": 6}, "below_conduction_edge_in_hse06_ev": {"mean": 4.86, "standard_deviation": 0.23, "sites": 6}, "above_valence_edge_by_site_in_hse06_ev": [0.8, 0.94, 0.95, 0.4, 0.45, 0.12], "above_valence_edge_where_all_carriers_are_on_or_beside_the_defect_in_hse06_ev": {"mean": 0.49, "standard_deviation": 0.42, "sites": 3}, "above_valence_edge_in_r2scan_ev": {"mean": -0.04, "standard_deviation": 0.23, "sites": 6}, "notes_on_hse06": ["At 3 of the 6 sites a carrier lies mainly on the film's atoms beyond the defect's first neighbours at charge +1, in a trap that the film has anyway or that the defect made.", "At 3 of the 6 sites the spin changes on the atoms beside the B, and hardly on the B itself."]}, {"charges": "0/−1", "above_valence_edge_in_hse06_ev": {"mean": 5.93, "standard_deviation": 0.17, "sites": 6}, "below_conduction_edge_in_hse06_ev": {"mean": -0.47, "standard_deviation": 0.17, "sites": 6}, "above_valence_edge_by_site_in_hse06_ev": [6.03, 5.82, 6.22, 5.8, 5.95, 5.77], "above_valence_edge_where_all_carriers_are_on_or_beside_the_defect_in_hse06_ev": {"mean": 6.0, "standard_deviation": 0.2, "sites": 3}, "above_valence_edge_in_r2scan_ev": {"mean": 4.98, "standard_deviation": 0.16, "sites": 6}, "notes_on_hse06": ["At all 6 sites it lies above the conduction edge, so charge −1 is at best metastable.", "At 3 of the 6 sites a carrier lies mainly on the film's atoms beyond the defect's first neighbours at charge −1, in a trap that the film has anyway or that the defect made."]}], "vertical_levels": [{"from_charge": "+1", "to_charge": "0", "above_valence_edge_in_hse06_ev": {"mean": 2.63, "standard_deviation": 0.13, "sites": 3}, "below_conduction_edge_in_hse06_ev": {"mean": 2.78, "standard_deviation": 0.15, "sites": 3}, "above_valence_edge_by_site_in_hse06_ev": [null, null, 2.76, 2.5, null, 2.64], "notes_on_hse06": ["At 3 of the 6 sites there is no value, as a carrier lay away from the defect, the orbital nearest the gap wasn't the defect's, the changed state wasn't found on it, or a calculation failed. The mean leaves such sites out."]}, {"from_charge": "−1", "to_charge": "0", "above_valence_edge_in_hse06_ev": {"mean": 3.43, "standard_deviation": 0.49, "sites": 3}, "below_conduction_edge_in_hse06_ev": {"mean": 2.03, "standard_deviation": 0.55, "sites": 3}, "above_valence_edge_by_site_in_hse06_ev": [null, 2.89, 3.83, null, 3.59, null], "notes_on_hse06": ["At 3 of the 6 sites there is no value, as a carrier lay away from the defect, the orbital nearest the gap wasn't the defect's, the changed state wasn't found on it, or a calculation failed. The mean leaves such sites out."]}], "states_in_hse06": [{"charge": "+1", "sites_by_where_its_carriers_lie": {"some trapped elsewhere in the film": 3, "on or beside the defect": 3}, "sites_where_it_is_the_lowest_of_the_charges_tried_somewhere_in_the_gap": 6, "sites_by_unpaired_electrons": {"1": 6}, "sites_by_element_with_most_spin": {"O": 6}, "the_guests_spin_and_bonds_are_of": "the 3 of these sites with no carrier elsewhere", "spin_on_the_added_B_where_the_state_has_unpaired_electrons": {"mean": -0.01, "standard_deviation": 0.0, "sites": 3}, "bonds_of_the_added_B": {"O": {"mean_number": 4.0, "mean_length_angstrom": 1.48}}, "formation_energy_in_r2scan_ev": {"mean": 2.3, "standard_deviation": 0.63, "sites": 6}}, {"charge": "0", "sites_where_it_is_the_lowest_of_the_charges_tried_somewhere_in_the_gap": 6, "sites_by_unpaired_electrons": {"0": 6}, "bonds_of_the_added_B": {"O": {"mean_number": 3.0, "mean_length_angstrom": 1.38}}, "formation_energy_in_r2scan_ev": {"mean": 2.26, "standard_deviation": 0.49, "sites": 6}}, {"charge": "−1", "sites_by_where_its_carriers_lie": {"some trapped elsewhere in the film": 3, "on or beside the defect": 3}, "sites_where_it_is_the_lowest_of_the_charges_tried_somewhere_in_the_gap": 0, "sites_by_unpaired_electrons": {"1": 6}, "sites_by_element_with_most_spin": {"Al": 3, "B": 3}, "the_guests_spin_and_bonds_are_of": "the 3 of these sites with no carrier elsewhere", "spin_on_the_added_B_where_the_state_has_unpaired_electrons": {"mean": 0.51, "standard_deviation": 0.11, "sites": 3}, "bonds_of_the_added_B": {"O": {"mean_number": 3.0, "mean_length_angstrom": 1.47}}, "formation_energy_in_r2scan_ev": {"mean": 7.25, "standard_deviation": 0.49, "sites": 6}}], "film": {"cells": 6, "atoms_in_a_cell": {"Al": 44, "O": 66}, "atoms_of_all_its_cells_by_number_of_bonds_in_r2scan": {"Al": {"4": 123, "5": 122, "6": 19}, "O": {"2": 13, "3": 342, "4": 41}}, "density_in_r2scan_rvv10_g_per_cm3": 3.18, "static_dielectric_constant_in_r2scan": 7.95, "electronic_dielectric_constant_in_r2scan": 2.79, "gap_in_hse06_ev": 5.46, "gap_in_r2scan_ev": 4.36, "cells_found_to_trap_one_hole_stably_with_nothing_added_in_hse06": "6 of 6", "level_of_that_hole_above_valence_edge_in_hse06_ev": {"mean": 0.62, "standard_deviation": 0.25, "sites": 6}, "cells_found_to_trap_one_electron_stably_with_nothing_added_in_hse06": "0 of 6"}, "run_times": ["a batch of r²SCAN relaxations in our DFT code, 86 runs (110 atoms): 11 to 680 s each on 16 vCPUs (AMD EPYC).", "a batch of r²SCAN single points in our DFT code, 6 runs (110 atoms): 9 to 12 s each on 16 vCPUs (AMD EPYC).", "a batch of HSE06 relaxations in our DFT code, 33 runs (110 atoms): 50 to 1,326 s each on 16 vCPUs (AMD EPYC).", "a batch of HSE06 single points in our DFT code, 11 runs (110 atoms): 19 to 144 s each on 16 vCPUs (AMD EPYC)."]}